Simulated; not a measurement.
{"formula": "CoGa", "space_group": "Pm-3m", "property": "magnetocrystalline anisotropy and orbital moments", "method": {"name": "r²SCAN with spin–orbit coupling, in the projected form, by second variation, summed by tetrahedra", "program": "dft", "known_error": "On 20 ferromagnetic metals in our tests, given their measured structures and orders, it had the measured easy direction for 16 and the anisotropy constant within a factor of two for 10, but another order can reverse its sign. r²SCAN has no unique form for spins that can tilt. On 60 random magnets with small cells, in the DFT code but with smearing, older PAW data and coarser k-meshes, the spin–orbit part in its multicollinear form, which we trust less, differed from the projected form's by a median of 21%, and had the other sign for 6. In the projected form, second variation came within 10% of self-consistent runs for 56 of the 58 of those that had both."}, "notes": ["The anisotropy is for 0 K, and includes the dipolar energy. We haven't tested the orbital moments against measurements.", "The remaining notes are on the crystal's structure and ground state.", "r²SCAN can give a metal moments that are too large, or that the real one lacks, and can choose the wrong order."], "caution": "Some of these results are doubtful; see the notes after them.", "structure": {"cell": {"a": 2.856}, "sites": [["Co", "1a", 0, 0, 0], ["Ga", "1b", 0.5, 0.5, 0.5]], "relaxed_in": "r²SCAN", "starting_structure": "a measured one from the Crystallography Open Database"}, "values": {"anisotropy_constant_MJ_per_m3": -0.071, "anisotropy_energy_meV_per_magnetic_atom": -0.01, "easy_plane_at_right_angles_to": "c", "direction_is_clear_of_the_k_point_error": true, "orbital_moments_μB": {"spins along c": {"Co": 0.025}, "spins along a": {"Co": 0.033}}}, "ground_state": {"method": "r²SCAN", "program": "dft", "energy_above_hull_meV_per_atom": 0, "magnetic_order": "antiferromagnetic"}, "notes_on_the_results": {"notes": ["In the calculated order, spins are opposed in 1/3 of the Co–Co pairs at 2.86 Å and in 2/3 at 4.04 Å. The real crystal's pattern can be another.", "Spin–orbit coupling is added to the collinear state by second variation. In r²SCAN the spin moments within atomic spheres are Co ±0.75 μB.", "The spins lie in the plane at right angles to c. Along c they cost 0.0103 meV per magnetic atom more, so K = −0.071 MJ/m³, to within about 0.011 from the k-points and how they are summed. The order has less symmetry than the crystal, and this is for the domain whose spins are reversed by the shortest step along c and kept by that along a.", "In meV per magnetic atom, the energy along a less that along c is made of −0.0048 from spin–orbit coupling in second variation with smearing, +0.0010 from removing the smearing and −0.0064 from the dipolar fields between the atoms (without a sample's shape). Half the change in each element's spin–orbit energy is Co −0.0167, Ga +0.0108. That splits what two elements cause together equally between them, and would add up to the first part if second order were exact.", "Orbital moments are means over a site's atoms, projected on orthogonalised (Löwdin) atomic orbitals, in second variation, and positive where parallel to the atom's spin.", "The elements' parts nearly cancel, so second variation may be far off a self-consistent result.", "The dipolar part is summed over the spin density of the run without spin–orbit coupling. It leaves out each atom's field on itself, taking an atom to be all the points that lie nearest to it. With touching spheres as the atoms, it would be −0.0059 meV per magnetic atom, in place of −0.0064.", "In its projected form, r²SCAN sees the spin density only along the direction that is being tested, so a tilt of the spins away from that direction has no exchange field.", "The finest k-mesh has 9,464 points. The directions' energies are summed on it by tetrahedra, which have no smearing but converge more slowly with the k-mesh. The density, the spin and orbital moments and the elements' shares have a Gaussian smearing of 0.1 eV. The PAW data and the cutoff, of 561 eV, are the defaults of the DFT code.", "The remaining notes are on the crystal's structure and ground state.", "In its magnetic order, a distortion strains the crystal by up to 1.9%, which is averaged out in the structure that is given."]}, "run_times": {"this_property": ["r²SCAN single point (4 atoms, 1,183 k-points, spin-polarised): 14 s on 4 vCPUs (Intel Xeon).", "NumPy and SciPy, dipolar sum over the spin density: 2 s on 4 vCPUs (Intel Xeon).", "r²SCAN single point with force-theorem magnetic anisotropy, continued from the converged state (4 atoms, 1,183 k-points, 9,464-point k-mesh for the non-self-consistent bands, spin-polarised): 2.1 min on 4 vCPUs (Intel Xeon).", "Together these used 9.5 vCPU-minutes."]}}